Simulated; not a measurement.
{"formula": "CaH4P2O8", "space_group": "P-1", "property": "band gap", "method": {"name": "HSE06, without phonons or spin–orbit coupling, but for the values that name the coupling", "program": "dft"}, "notes": ["Coordinates of k are in the reciprocal axes of the conventional cell."], "caution": "The crystal's structure or ground state is in some doubt; see the notes after the results.", "structure": {"cell": {"a": 5.551, "b": 7.545, "c": 8.225, "alpha": 110.09, "beta": 109.1, "gamma": 93.41}, "sites": [["Ca", "2i", 0.1872, 0.8133, 0.4177], ["H", "1a", 0, 0, 0], ["H", "1h", 0.5, 0.5, 0.5], ["H", "2i", 0.1434, 0.6242, 0.7705], ["H", "2i", 0.2384, 0.4834, 0.0087], ["H", "2i", 0.4124, 0.1766, 0.0629], ["P", "2i", 0.1725, 0.2345, 0.3116], ["P", "2i", 0.4833, 0.2429, 0.8418], ["O", "2i", 0.0346, 0.4159, 0.3218], ["O", "2i", 0.0416, 0.1023, 0.3725], ["O", "2i", 0.1623, 0.1376, 0.1111], ["O", "2i", 0.2338, 0.3194, 0.8141], ["O", "2i", 0.2784, 0.6032, 0.1227], ["O", "2i", 0.4353, 0.7887, 0.968], ["O", "2i", 0.4561, 0.3286, 0.4423], ["O", "2i", 0.4886, 0.073, 0.6814]], "relaxed_in": "r²SCAN", "starting_structure": "a calculated one from the Materials Project"}, "values": {"band_gap_eV": 7.72, "gap_type": "indirect", "valence_top_at": "zone-boundary point k = (0, 0, 0.5)", "conduction_bottom_at": "Γ", "least_direct_gap_eV": 7.84, "least_direct_gap_at": "Γ", "band_gap_with_spin_orbit_eV": 7.72}, "ground_state": {"method": "r²SCAN", "program": "dft", "energy_above_hull_meV_per_atom": 0, "band_gap_eV": 6.53, "magnetic_order": "none"}, "notes_on_the_results": {"notes": ["Spin–orbit coupling doesn't change the gap in r²SCAN on this structure, and so is taken not to change HSE06's.", "The remaining notes are on the crystal's structure and ground state.", "Learned potentials relaxed some other structures of this formula and put them higher, and DFT didn't calculate them, so one may still be lower."], "on_the_method": {"known_error": "In our tests on 19 crystals other than halides to which it gave over 6 eV, HSE06 missed the measured gap, mostly an edge of absorption, by 0.65 eV on average, and was usually too narrow."}}, "run_times": {"this_property": ["HSE06 single point with band energies (30 atoms, 16 k-points, bands at 4 k-points): 23 s on 16 vCPUs (AMD EPYC).", "r²SCAN+SOC single point with band energies (30 atoms, 36 k-points, with a search for the band edges over many further k-points): 20 s on 16 vCPUs (AMD EPYC).", "Together these used 11 vCPU-minutes.", "Of these, the runs added for a study of the band edges with spin–orbit coupling (methods run: r²SCAN+SOC) used 5.3 vCPU-minutes.", "A calculation may also rest on runs that weren't added for it."]}}